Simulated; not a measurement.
{"formula": "SbSBr", "space_group": "Pnma", "property": "relaxed structure and ground state", "method": {"name": "OFR2", "program": "VASP 6.6.1", "in_general": "The crystal is relaxed with density functional theory in VASP, a plane-wave PAW code, using OFR2, a meta-GGA functional that takes the density's Laplacian in place of the orbitals' kinetic energy, with spin. DFT starts from a learned potential's guess (PET-MAD or PET-OMat) where that lies near the starting structure, and from the starting structure too where the guess goes far. A few collinear magnetic orders are tried wherever a moment survives, and the relaxation keeps the starting symmetry unless such an order lowers it. All this is at 0 K, for perfectly ordered crystals, without zero-point energy, spin–orbit coupling, a Hubbard U or long-range dispersion forces. VASP gives the energies, forces and stresses, and our own optimiser moves the atoms and the cell, with the stress corrected for the finite cutoff. In our tests 14 of 17 magnets with up to four atoms gave a result, for 4 to 38 core-hours each, and most larger ones hadn't after three hours on 16 CPUs. Its stress missed its energy's slope by enough to move the volumes of elemental H, Mn and Fe by 4 to 5%, and its forces on Zr were noisy by up to 0.08 eV/Å. Two elements that it doesn't take here converged in it to energies that seem too low by over 0.1 eV per atom, and a compound could do the same.", "caveats": ["In our tests this functional took one or more elements, which it isn't run on, to energies that seem too low by over 0.1 eV per atom. A compound could do the same."]}, "values": {"volume_Å3_per_atom": 26.87, "density_g_per_cm3": 4.81, "formation_energy_eV_per_atom": -0.469, "band_gap_eV": 1.78, "least_direct_gap_eV": 1.89, "magnetic_order": "none"}, "structure": {"cell": {"a": 8.307, "b": 3.926, "c": 9.888}, "sites": [["Sb", "4c", 0.1169, 0.25, 0.1333], ["S", "4c", 0.3364, 0.25, 0.4555], ["Br", "4c", 0.0185, 0.25, 0.6808]], "relaxed_in": "OFR2", "starting_structure": "a measured one from the Crystallography Open Database", "before_relaxation": {"space_group": "Pnma", "cell": {"a": 8.178, "b": 3.934, "c": 9.7}, "sites": [["Sb", "4c", 0.1231, 0.25, 0.1321], ["S", "4c", 0.337, 0.25, 0.4518], ["Br", "4c", 0.0132, 0.25, 0.6768]]}}, "measured": ["Measured at an unlisted temperature: a = 8.178 Å, b = 3.934 Å and c = 9.700 Å (Inushima, Journal of Physics and Chemistry of Solids 60, 587, 1999; COD 1521208). The relaxed volume is 3.3% larger. In the measured cell, the relaxed fractional coordinates put every atom within 0.06 Å of its measured place."], "notes_on_the_results": {"notes": ["Relaxed SbSBr: space group Pnma, 12 atoms in the primitive cell, 26.87 Å³ per atom, 4.81 g/cm³", "Neighbours: Sb has 3 S (1 at 2.49 and 2 at 2.66 Å) and 2 Br at 2.91 Å. S has 3 Sb (1 at 2.49 and 2 at 2.66 Å). Br has 2 Sb at 2.91 Å (85° apart). The shortest Sb–Sb distance is 3.82 Å.", "The strongest bonds, judged by their lengths, form chains, and the shortest contact between those is S–Br at 3.46 Å.", "Formation energy: −0.469 eV per atom, from rhombohedral Sb (space group R-3m), orthorhombic S₈ (space group Fddd) and solid Br₂ (space group Cmce).", "Magnetism: no moments survive from a start with parallel spins.", "Band gap (OFR2): 1.78 eV, indirect, from a point near k = (0, 0.22, 0) to a point near k = (0.25, 0, 0.33). The least direct gap is 1.89 eV, at a point near k = (0.25, 0, 0.33). Here k is in the reciprocal axes of the conventional cell."]}, "run_times": {"this_calculation": ["VASP, OFR2 single point (12 atoms, 16 k-points, spin-polarised, light settings): 2.3 min on 4 vCPUs (Intel Xeon).", "The learned potential PET-OMat, finite-difference Hessian to precondition DFT's relaxation, 2 runs (12 atoms): 6 to 9 s each on 4 vCPUs (AMD EPYC).", "VASP, OFR2 relaxation, 2 runs (12 atoms): 3.7 min (16 k-points, 4 steps) and 4.2 min (72 k-points, 3 steps) on 16 vCPUs (AMD EPYC).", "VASP, OFR2 single point with band energies (12 atoms, 36 k-points, bands at 114 k-points): 4.9 min on 16 vCPUs (AMD EPYC).", "Together these used 3.6 vCPU-hours."]}}